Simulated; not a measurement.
{"formula": "HoCo3Cu2", "space_group": "P6/mmm", "property": "magnetic ground state among collinear orders", "method": {"name": "r²SCAN", "program": "our DFT code", "known_error": "On metals of V to Ni other than oxides and halides in our tests, it told rightly whether a magnet has a net moment or is an antiferromagnet in 82 of 96, made strong magnets' net moments 14% too large on average, and gave moments to 13 of 22 that have no magnetic order. Its competing phases and elements may have used one too. Put on one zero, their energies agreed within 0.13 meV per atom in nine of ten, but about one magnetic run in fifty ended in another state."}, "notes": ["The moments are spins alone, and a site's is that within a sphere whose radius is about 0.4 of its atom's shortest bond.", "Ho is calculated as trivalent, with its 4f electrons held in the core, so their moment and levels are left out. Its PAW file is pslibrary's, regenerated with an added f projector that was set by agreement with VASP.", "r²SCAN puts the magnetic metals Cr, Fe and Co too low in energy beside many of their compounds, so one that has been made can seem unstable, most of all where that element is among its competing phases.", "r²SCAN can give a metal moments that are too large, or that the real one lacks, and can choose the wrong order."], "caution": "Some of these results are doubtful; see the notes after them.", "values": {"magnetic_order_without_4f_moments": "antiferromagnetic", "kind_of_order_is_decided_in_this_method": true, "net_moment_without_4f_moments_μB_per_formula_unit": 0.0, "site_moments_without_4f_moments_μB": {"Co": [1.73, -1.73]}, "list_of_orders": [{"order": "the ground state's order (spins opposed in none of the Co–Co pairs at 2.41 Å, all at 4.12 Å and none at 4.18 Å)", "energy_meV_per_magnetic_atom": -4.9}, {"order": "parallel spins", "energy_meV_per_magnetic_atom": 0}, {"order": "spins opposed in 1/3 of the Co–Co pairs at 2.41 Å, none at 4.12 Å and 2/3 at 4.18 Å", "energy_meV_per_magnetic_atom": 99}, {"order": "spins opposed in 1/3 of the Co–Co pairs at 2.41 Å, all at 4.12 Å and 2/3 at 4.18 Å", "energy_meV_per_magnetic_atom": 136}]}, "structure": {"cell": {"a": 4.844, "c": 4.105}, "sites": [["Ho", "1a", 0, 0, 0], ["Co", "3g", 0.5, 0, 0.5], ["Cu", "2c", "1/3", "2/3", 0]], "relaxed_in": "r²SCAN", "starting_structure": "a calculated one from the Materials Project"}, "ground_state": {"method": "r²SCAN", "program": "our DFT code", "energy_above_hull_meV_per_atom": 41}, "notes_on_the_results": {"notes": ["By their coarse meshes of k-points, the list's energies can be several meV off.", "Spins are parallel out to 2.42 Å, and opposed in all of the Co–Co pairs at 4.11 Å and in none at 4.19 Å. The spins form alternating (001) layers, 4.1 Å apart.", "This is the lowest state found from nine collinear starts. The list's distances and energies, per Co, are from rougher runs with fewer k-points, on the structure relaxed from parallel spins. With the two compared states relaxed and with the full k-points, this state lies 8.0 meV per Co below parallel spins. The list leaves out further states, from +196 up."]}}